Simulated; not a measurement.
{"property": "core-level binding energies and their shifts (XPS)", "molecule": "SnBr4", "molecule_name": "tin tetrabromide", "structure_from": "One conformer of a single free molecule, which r²SCAN+rVV10 in our DFT code relaxed from the learned potential OrbMol's. Some such vapours are largely dimers, and some of these compounds may never have been made.", "series": ["Core levels of compounds of Sn, as free molecules, changing the ligands", "Core levels of the compounds MBr4, as free molecules, changing the central atom M"], "definition": "A binding energy is the energy that takes one electron out of that atom's core shell, with the other electrons relaxed and the nuclei held, as in the main line of an X-ray photoelectron spectrum (XPS). It counts from the vacuum level. A shift is this line less the other, so that a positive one is a higher binding energy. Its initial-state part is the change in the depth of the shell's Kohn–Sham level without a hole, and its final-state part is the rest, which is negative where the hole is better screened. Satellites, multiplets and vibrations are left out.", "method": "Plane-wave PAW DFT in VASP 6.6.1, in r²SCAN, HSE06, RPBE and PBEsol, all on that one structure, with a cutoff of 450 eV, real-space projectors, Gaussian smearing of 0.05 eV and a cube 15 Å wide, with the Coulomb kernel cut off. The PAW files are Sn_d and Br_GW. Each energy is the difference of two self-consistent total energies, with and without the hole (ΔSCF). The hole is spherical and has no spin, and the rest of the core is frozen. The runs have no spin. The electron leaves the molecule. With a hole the bands' fillings are held, with few or no empty bands, so VASP's warnings of too few bands and of their order are expected. The energy is minimised until a step gains under 3 meV, or for at most 40 steps (twice, if those still gain over 30), in PBEsol from the ground state's orbitals, and then in each other functional from the last one's. That aims at the state which grows out of the ground state, though where the hole pulls an empty level down, electrons can drift into it. Charges are Bader's, from critic2, and count the hole's own. They're only a rough guide to a shift, since a hole makes its atom's basin swell, and the border between two atoms of one element moves easily.", "scale": "The calculation gives only differences, so each functional is made to match one measured line of each element, which no shift depends on: Sn 3d5/2 at 484.9 eV from the Fermi level in white tin (as given by the X-Ray Data Booklet), with HSE06 made to match r²SCAN on SnMe4 gas instead; Br 3d5/2 at 77.36 eV in HBr gas (as given by Beach, 1985). ", "known_errors": "Our lab check was on free molecules. r²SCAN missed 90 measured shifts between two gases or two atoms of one by 0.14 eV on average, or 7% of their mean size (HSE06 by 0.16 eV, RPBE by 0.21 eV and PBEsol by 0.17 eV), and by 0.8 at most, and had the right sign in 86 of the 86 of 0.2 eV or more. That met our own marks. The scale of Sn is set in a metallic crystal, and carries over to other materials less well. On such scales r²SCAN's binding energies of gases were off from measurements by -0.1 to +0.1 eV for Sn, -1.2 to -0.3 eV for Ti, -1.1 to -0.3 eV for Cr, +0.3 to +0.4 eV for Fe and +0.2 to +0.9 eV for Co (at most 0.3%), and no other element was tested. A distance between such a line and another element's has that error too, and shifts between like compounds should be surer. On the molecules by which we chose the PAW files, r²SCAN's shifts differed on average from those of all-electron PySCF, whose whole core relaxes, by 0.03 eV for Sn (1%; 5 molecules; 0.17 eV in the final-state part alone) and 0.08 eV for Br (3%; 4 molecules; 0.01 eV in the final-state part alone). A line also depends on its structure: bonds 0.02 Å shorter moved one molecule's Hf 4f by 0.22 eV.", "second_code": "PySCF repeated the shifts on the same structures, also with a spherical hole that has no spin, but always in the line's own shell, and with the whole core relaxed. Its r²SCAN has all electrons, scalar relativity (X2C), and Dyall's triple-zeta basis, with its core functions on the hole's atom. That missed 84 of our check's measured shifts by 0.14 eV on average, or 7%, where VASP's r²SCAN missed them by 0.13.", "lines": [{"line": "Sn 3d5/2", "atom": "Sn1", "which_is": "Sn bonded to 4 Br", "atoms_like_it_with_itself": 1, "bond_lengths_ang": {"Br": [2.45, 2.45, 2.45, 2.45]}, "binding_energy_eV": {"r²SCAN": 494.53, "HSE06": 494.57, "RPBE": 494.17, "PBEsol": 494.25}, "shifts": [{"from": "free SnMe4's Sn bonded to 4 C", "eV": {"r²SCAN": 3.25, "HSE06": 3.3, "RPBE": 3.05, "PBEsol": 3.07}, "initial-state_part_in_r²SCAN_eV": 3.48, "final-state_part_in_r²SCAN_eV": -0.23}], "that_shift_in_PySCF": {"eV": {"r²SCAN": 3.2}}, "in_r²SCAN": {"bader_charge_without_and_with_the_hole_e": [1.71, 1.76]}}, {"line": "Br 3d5/2", "atom": "Br2", "which_is": "Br bonded to Sn", "atoms_like_it_with_itself": 4, "bond_lengths_ang": {"Sn": [2.45]}, "binding_energy_eV": {"r²SCAN": 76.25, "HSE06": 76.26, "RPBE": 76.15, "PBEsol": 76.24}, "shifts": [{"from": "free HBr's Br bonded to H", "eV": {"r²SCAN": -1.11, "HSE06": -1.1, "RPBE": -1.21, "PBEsol": -1.12}, "initial-state_part_in_r²SCAN_eV": 0.29, "final-state_part_in_r²SCAN_eV": -1.4}], "that_shift_in_PySCF": {"eV": {"r²SCAN": -1.06}}, "in_r²SCAN": {"bader_charge_without_and_with_the_hole_e": [-0.43, 0.19]}}], "agreement_of_the_functionals": {"shifts_whose_sign_they_agree_on": 2, "shifts_whose_sign_they_disagree_on": 0, "their_mean_span": "0.18 eV, or 8% of the shifts' mean size"}, "structure": {"about": "In Å. The atoms with lines are numbered.", "atoms": ["Sn1 0.00 0.00 0.00", "Br2 -0.65 2.32 0.44", "Br -1.70 -1.07 -1.40", "Br 2.16 -0.03 -1.16", "Br 0.19 -1.21 2.12"]}, "run_times": ["a molecule's ground state and core hole in PySCF, in r²SCAN, 2 runs (5 atoms): 69 to 92 s each on 16 vCPUs (AMD EPYC, Intel Xeon)."]}